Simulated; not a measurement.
{"fragment": "Co(iPr-dad)2", "formula": "CoC16H32N4", "covered_by": "H*, 9 in the cell, or 6.1 a nm²", "abbreviations": {"iPr-dad": "1,4-diisopropyl-1,4-diazabutadiene, C8H16N2"}, "face": "CoSi₂(111)", "about": "Part of a network of reactions for the thermal atomic layer deposition of CoSi2 on itself. The slab was cut from the crystal at rev-vdW-DF2's lattice (a = 5.349 Å), and is 10.7 Å thick, with its lowest 50% of atoms held and Si outermost. In rev-vdW-DF2 it had the lowest surface energy of 18 endings of 9 low-index faces that aren't polar, each in its smallest cell, at chemical potentials midway between those of the film's equilibria with its two neighbouring solids. In rev-vdW-DF2's tests of this slab with Cl, CO and an adatom, a finer k-mesh than the energies' moved an energy of adsorption by up to 0.02 eV (1.6%), a wider cell (where the site was the same) by 0.01 eV (1.2%), and more held layers by 0.09 eV (7.5%), where the percentages are of those energies' mean size.", "method": "Plane-wave PAW DFT in our DFT code. rev-vdW-DF2 made the structures and vibrations, from starts that learned potentials proposed, and r²SCAN+rVV10, optB88-vdW and RPBE are single points on those structures. optB88-vdW is close kin to rev-vdW-DF2, so their agreement shows little. RPBE has no dispersion, so it binds large fragments too weakly, to the slab and to each other. A star marks what is adsorbed. Energies are electronic, with no zero-point energy unless they say so. PET-MAD ran with D3 dispersion. The slab is Co48Si96, with its lowest 72 atoms held, in a cell of 1.49 nm² by 32.5 Å, with a dipole correction. Its k-mesh is 2×2 shifted for structures and 3×3 shifted for energies, which are extrapolated from a Gaussian smearing of 0.2 eV. Each energy had a search for lower electronic states. rev-vdW-DF2's also tested for a magnet, and the other methods have spin only where it found one. In a bond or a structure the slab's atoms are marked (s) and the layer's (l), and z is from the slab's highest atom under the layer alone. Atoms count as bonded within 1.22 times the sum of their covalent radii plus 0.1 Å, and hollows of different stacking aren't told apart. Wavenumbers are with the slab held still, so by the reduced mass the stretch of a bond to one of its atoms is too low, by up to about half where that atom is much the lighter. The layer is held still too, so the stretch of a heavy atom's bond to one of its light atoms can be several times too low. The layer's copies are spectators, and whatever the equation names is added to them. Every structure has that same count, which stay whole on the slab but are arranged anew, and its energy is taken against the layer alone, as its own search arranged it, which needn't be the lowest way. What is added can squeeze the spectators into the rest of a small cell, which can cost more than on a wide face at this coverage. Only a metal atom that is added, bare or in a complex, may bond to spectators, and not if one of its ligands is their like. Any other bond to one counts as another species, and so as another step. Whether such a layer would form, or last at a process's temperature, isn't tested here.", "the_layer_alone_in_rev-vdW-DF2": {"copies_by_their_bonds": {"H to 1 Co and 1 Si": 9}}, "known_errors": ["Against 9 binding energies of H, O and small molecules on Ru, Rh and Ir, derived from measurements, the mean absolute error was 0.33 eV (29% of the mean size) in rev-vdW-DF2, 0.49 (43%) in r²SCAN+rVV10, 0.33 (29%) in optB88-vdW and 0.29 (25%) in RPBE. In rev-vdW-DF2, all of them were too strong. RPBE's error is mostly that of NH₃ and two alkanes, which it binds too weakly or not at all. In rev-vdW-DF2, 7 differences between them of over 0.2 eV (0.61 on average) were 25% off, and 100% had the right sign. So rev-vdW-DF2 missed our pass mark (0.2 eV and 25%, with differences under 50% off and 85% right in sign). Trends between faces are barely tested. No measured case had a halogen, a precursor or a large ligand, or was on Mo or a compound.", "In all 26 whole reactions that were checked against tabulated enthalpies (of metal halides, carbonyls and RuO₄), all four methods put the way from the gaseous precursor to the film too far uphill, by a mean 1.6 to 1.9 eV a molecule (47% to 57% of the mean size). Their spread doesn't show this error, and how it's shared among the steps is unknown.", "That check is of clean faces. Among spectators only two values were checked, water's binding among O on Ru and CO's barrier to burning among O on Rh (with 0.44 of a layer, against the measured 0.5), and the mean absolute error was 0.18 eV (20% of the mean size) in rev-vdW-DF2, 0.33 (37%) in r²SCAN+rVV10, 0.18 (21%) in optB88-vdW and 0.27 (30%) in RPBE. These are too few for a pass.", "A lower arrangement may exist. A fragment that is no step's reactant has seldom had such a start.", "Of 161 random states and tops on covered faces, a search twice as long from another seed found one lower by over 0.1 eV for 29 (18%), by 1.12 eV at most, and only a higher one for 25. It found one for 1 of the 2 that had none.", "In 14 random cases with no spin in the narrower cells, VASP's r²SCAN+rVV10 gave the saddles' heights over their two ends within 0.008 eV of this program's on average (1.0% of their mean size), and 0.04 eV at worst."], "search": "The learned potential PET-MAD relaxed 56 starts, and then 32 changes to the lowest. The starts brought the free molecule down onto the layer or into a hole in it, or took its poses from the clean face, so a lower form may lie behind a barrier. Another learned potential relaxed the lowest again. DFT relaxed 4 of the proposed structures.", "reaction": "Co(iPr-dad)2(g) → Co(iPr-dad)2*", "its_energy_eV": {"covered": {"rev-vdW-DF2": -1.33, "r²SCAN+rVV10": -1.42, "optB88-vdW": -1.61, "RPBE": 0.51, "range": "2.12 eV, 174% of their mean size (0.28 eV without RPBE)", "signs": "differ, but only by RPBE's"}, "clean": {"rev-vdW-DF2": -1.5, "r²SCAN+rVV10": -1.44, "optB88-vdW": -1.7, "RPBE": 0.4}}, "rise_from_the_clean_face_eV": {"rev-vdW-DF2": 0.17, "r²SCAN+rVV10": 0.03, "optB88-vdW": 0.1, "RPBE": 0.11, "range": "0.14 eV, 137% of their mean size (0.14 eV without RPBE)", "signs": "too near zero to tell"}, "in_rev-vdW-DF2": {"bonded": "no bond to the slab", "bonded_on_the_clean_face": "no bond to the slab", "bonds_to_the_slab_Å": "none, and the nearest contact is 2.50 Å", "own_bonds_Å": {"C2–C6": 1.53, "C6–C8": 1.52, "Co1–N12": 1.91, "C6–N12": 1.47, "N12–C13": 1.34, "C13–C15": 1.41, "Co1–N17": 1.89, "C15–N17": 1.34, "N17–C18": 1.47, "C18–C20": 1.52, "C18–C24": 1.53, "C28–C32": 1.53, "C32–C34": 1.53, "Co1–N38": 1.89, "C32–N38": 1.47, "N38–C39": 1.34, "C39–C41": 1.4, "Co1–N43": 1.87, "C41–N43": 1.34, "N43–C44": 1.47, "C44–C46": 1.53, "C44–C50": 1.52}, "bader_charge_e": 0.11, "bader_charges_e": {"Co1": 1.04, "C2": 0.02, "C6": 0.34, "C8": 0.02, "N12": -1.1, "C13": 0.45, "C15": 0.39, "N17": -1.06, "C18": 0.35, "C20": 0.02, "C24": 0.02, "C28": 0.02, "C32": 0.34, "C34": 0.02, "N38": -1.06, "C39": 0.46, "C41": 0.45, "N43": -1.06, "C44": 0.35, "C46": 0.03, "C50": 0.02}, "work_function_eV": {"the_layer_alone": 4.53, "with_it": 3.6}, "moment_of_the_cell_μB": 1.01, "wavenumbers_cm-1": "28 35 39 44 46 54 57 65 73 77 82 88 99 106 119 129 135 154 164 191 201 207 210 211 231 234 236 246 247 251 259 267 278 324 351 354 371 385 400 404 434 457 463 474 493 503 521 538 551 556 606 682 687 731 773 809 820 824 838 861 874 898 899 900 905 915 917 923 928 936 943 990 1006 1065 1072 1098 1103 1108 1116 1120 1123 1131 1133 1149 1155 1159 1165 1208 1216 1265 1271 1276 1278 1291 1304 1311 1320 1330 1338 1341 1343 1345 1354 1359 1361 1364 1367 1416 1421 1421 1424 1426 1428 1429 1430 1436 1439 1440 1441 1443 1447 1449 1450 1453 1458 1463 1471 2768 2816 2880 2930 2932 2935 2936 2938 2942 2947 2948 2958 2992 3000 3001 3001 3003 3007 3008 3011 3013 3015 3016 3020 3022 3023 3028 3029 3044 3063 3064 3087", "to_the_nearest_spectators_Å": ["H33–H(l) 2.11", "H14–H(l) 2.17", "H14–H(l) 2.50"], "structure_Å": "Co1 0.00 0.00 4.43; C2 1.74 3.60 4.18; H3 0.92 4.22 3.78; H4 1.56 3.43 5.25; H5 2.68 4.16 4.07; C6 1.85 2.27 3.43; H7 2.07 2.51 2.36; C8 2.98 1.40 3.95; H9 3.10 0.50 3.33; H10 2.78 1.08 4.98; H11 3.93 1.95 3.93; N12 0.58 1.52 3.43; C13 -0.43 2.03 2.73; H14 -0.36 3.01 2.24; C15 -1.62 1.26 2.70; H16 -2.56 1.64 2.28; N17 -1.58 0.11 3.40; C18 -2.82 -0.68 3.42; H19 -3.31 -0.54 2.43; C20 -2.53 -2.16 3.59; H21 -3.47 -2.73 3.54; H22 -2.04 -2.35 4.56; H23 -1.87 -2.52 2.79; C24 -3.78 -0.17 4.50; H25 -4.73 -0.71 4.44; H26 -3.99 0.90 4.37; H27 -3.35 -0.33 5.50; C28 2.56 -2.69 3.45; H29 2.92 -1.67 3.24; H30 3.06 -3.06 4.36; H31 2.87 -3.33 2.61; C32 1.04 -2.71 3.62; H33 0.58 -2.33 2.69; C34 0.54 -4.14 3.85; H35 1.05 -4.62 4.70; H36 -0.55 -4.16 4.04; H37 0.74 -4.74 2.95; N38 0.64 -1.76 4.67; C39 0.87 -2.06 5.95; H40 1.32 -3.01 6.25; C41 0.50 -1.07 6.86; H42 0.60 -1.17 7.94; N43 -0.01 0.04 6.30; C44 -0.45 1.12 7.19; H45 -1.05 0.65 8.00; C46 0.76 1.80 7.84; H47 1.41 2.24 7.06; H48 1.36 1.09 8.42; H49 0.43 2.61 8.51; C50 -1.32 2.13 6.45; H51 -0.75 2.62 5.65; H52 -1.68 2.90 7.15; H53 -2.20 1.64 6.00; H(l) 1.53 -1.88 0.86; H(l) -1.83 3.80 0.85; H(l) 0.35 5.00 0.90"}, "run_times": ["a search for a fragment's layers with the learned potential PET-MAD (179 atoms): 4,039 s on 16 vCPUs (Intel Xeon).", "anneals by molecular dynamics, and relaxations with a learned potential, and not DFT (153 atoms): 108 s on one shared H100.", "relaxations with a learned potential, and not DFT, 2 runs (153 to 206 atoms): 1 to 5 s each on one shared H100.", "rev-vdW-DF2 relaxation of a slab in our DFT code, 8 runs (153 to 206 atoms): 73 to 3,631 s each on 16 vCPUs (AMD EPYC, Intel Xeon).", "rev-vdW-DF2 single point on a slab in our DFT code, with a search for lower electronic states, 3 runs (153 atoms): 175 to 980 s each on 16 vCPUs (AMD EPYC, Intel Xeon).", "a search for a fragment's poses with the learned potential PET-MAD (197 atoms): 2,518 s on 16 vCPUs (AMD EPYC).", "a search for a fragment's poses among spectators with the learned potential PET-MAD (206 atoms): 1,763 s on 16 vCPUs (Intel Xeon).", "r²SCAN+rVV10 single point on a slab in our DFT code, with a search for lower electronic states (153 atoms): 431 s on 16 vCPUs (Intel Xeon).", "optB88-vdW single point on a slab in our DFT code, with a search for lower electronic states (153 atoms): 92 s on 16 vCPUs (AMD EPYC).", "RPBE single point on a slab in our DFT code, with a search for lower electronic states (153 atoms): 82 s on 16 vCPUs (AMD EPYC).", "rev-vdW-DF2 single point on a slab in our DFT code, with a search for lower electronic states, 2 runs (206 atoms): 402 to 516 s each on 32 vCPUs (AMD EPYC).", "rev-vdW-DF2 force constants of an adsorbate by finite differences in our DFT code, 9 runs (206 atoms): 1,777 to 6,665 s each on 16 vCPUs (AMD EPYC, Intel Xeon).", "r²SCAN+rVV10 single point on a slab in our DFT code, with a search for lower electronic states (206 atoms): 735 s on 32 vCPUs (AMD EPYC).", "optB88-vdW single point on a slab in our DFT code, with a search for lower electronic states (206 atoms): 391 s on 32 vCPUs (AMD EPYC).", "RPBE single point on a slab in our DFT code, with a search for lower electronic states (206 atoms): 368 s on 32 vCPUs (AMD EPYC)."]}